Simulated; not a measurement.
{"formula": "C12H8BrFO", "space_group": "Cc", "property": "band gap", "method": {"name": "HSE06, without phonons or spin–orbit coupling, but for the values that name the coupling", "program": "dft", "known_error": "In our tests on crystals of molecules or rare-gas atoms, HSE06's gap was 2 to 4.6 eV narrower than our G₀W₀'s and 3.8 narrower than one measured band gap, though 0.3 above one edge of absorption."}, "notes": ["Coordinates of k are in the reciprocal axes of the conventional cell."], "values": {"band_gap_eV": 4.29, "gap_type": "indirect", "valence_top_at": "Γ", "conduction_bottom_at": "zone-boundary point k = (0.5, 0.5, 0)", "least_direct_gap_eV": 4.34, "least_direct_gap_at": "Γ", "band_gap_with_spin_orbit_eV": 4.29}, "structure": {"cell": {"a": 5.87, "b": 22.965, "c": 7.314, "beta": 93.66}, "sites": [["C", "4a", 0, 0.0074, 0], ["C", "4a", 0.0138, 0.2987, 0.6712], ["C", "4a", 0.0404, 0.3025, -0.0029], ["C", "4a", 0.1344, 0.1183, 0.8944], ["C", "4a", 0.2056, 0.0159, 0.92], ["C", "4a", 0.2142, 0.331, 0.6698], ["C", "4a", 0.242, 0.3337, 0.9988], ["C", "4a", 0.2739, 0.0707, 0.865], ["C", "4a", 0.3309, 0.348, 0.8327], ["C", "4a", 0.3621, 0.445, 0.5304], ["C", "4a", 0.4319, 0.3898, 0.4793], ["C", "4a", 0.4247, 0.2158, 0.3366], ["H", "4a", 0.1825, 0.1615, 0.8521], ["H", "4a", 0.2022, 0.4508, 0.5944], ["H", "4a", 0.2686, 0.2406, 0.3412], ["H", "4a", 0.3281, 0.3465, 0.128], ["H", "4a", 0.4333, 0.0766, 0.8006], ["H", "4a", 0.4298, 0.2152, 0.0426], ["H", "4a", 0.4474, 0.4643, 0.0396], ["H", "4a", 0.4899, 0.3719, 0.8307], ["O", "4a", 0.2958, 0.3416, 0.5006], ["Br", "4a", 0.3976, 0.0493, 0.3879], ["F", "4a", 0.4525, 0.2104, 0.6593]], "relaxed_in": "r²SCAN+rVV10", "starting_structure": "a measured one from the Crystallography Open Database"}, "ground_state": {"method": "r²SCAN+rVV10", "program": "dft", "energy_above_hull_meV_per_atom": 252, "band_gap_eV": 3.46, "magnetic_order": "none"}, "notes_on_the_results": {"notes": ["Spin–orbit coupling doesn't change the gap in r²SCAN on this structure, and so is taken not to change HSE06's."]}, "run_times": {"this_property": ["HSE06 single point with band energies (46 atoms, 10 k-points, bands at 5 k-points): 36 s on 16 vCPUs (AMD EPYC).", "r²SCAN single point, 2 runs (46 atoms): 8 s (24 k-points) and 21 s (80 k-points) on 16 vCPUs (AMD EPYC).", "r²SCAN single point with band energies, 2 runs (46 atoms, 24 k-points): 14 s (bands at 22 k-points) and 29 s (bands at 81 k-points) on 16 vCPUs (AMD EPYC).", "r²SCAN+SOC single point with band energies (46 atoms, 24 k-points, with a search for the band edges over many further k-points): 94 s on 16 vCPUs (AMD EPYC).", "Together these used 54 vCPU-minutes.", "Of these, the runs added for a study of the band edges with spin–orbit coupling (methods run: r²SCAN, r²SCAN+SOC) used 44 vCPU-minutes.", "A calculation may also rest on runs that weren't added for it."]}}